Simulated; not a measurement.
{"formula": "Mg2ZnSeS2", "space_group": "Cmc2_1", "property": "point defect", "of": {"defect": "Al on Mg's site"}, "method": {"name": "r²SCAN supercell at one k-point, searched from several starting structures in PBEsol, corrected for its size, and set against HSE06's band edges", "program": "VASP 6.6.1, with our DFT code for the band edges and the permittivity, and pydefect 0.10.1 for the correction", "known_error": "Twenty donors' levels were 0.15 eV from measured ones on average, but the seven deeper than 0.1 eV were 0.4 off and the worst 1.4; formation energies were 0.5 eV off for Schottky and Frenkel pairs, nearly all in halides, and a like calculation of neutral oxygen vacancies was 0.8 eV off."}, "notes": ["Charges from +1 to −1 were calculated, in a supercell of 48 atoms whose images lie 9.6 Å apart. There, at one mean-value k-point, away from Γ, VASP relaxed twelve defect structures with PBEsol, and then, with r²SCAN, the best at each charge that the defect held. A relaxation stops, often at its first step in the second functional, once it is predicted to gain under 4 meV more in the first or 8 meV in the second, and that gain is counted. One that runs out of steps may have up to 50 meV left. The size correction (after Kumagai and Oba) uses a static permittivity of 7.0 to 7.6 by axis.", "The remaining notes are on the crystal's structure and ground state.", "The gap in r²SCAN is typically 20 to 30% too narrow, by our tests."], "caution": "Some of these results are doubtful; see the notes after them.", "structure": {"cell": {"a": 11.991, "b": 6.971, "c": 6.532}, "sites": [["Mg", "8b", 0.1706, 0.1625, 0], ["Zn", "4a", 0, 0.3251, 0.4845], ["Se", "4a", 0, 0.3421, 0.8607], ["S", "8b", 0.163, 0.1692, 0.3759]], "relaxed_in": "r²SCAN", "starting_structure": "a calculated one from the Alexandria database"}, "values": {"host_band_gap_eV": 3.81, "stable_charges": [1, 0], "further_charges_may_be_stable": true, "transition_levels": [{"charges": "+1/0", "above_valence_band_eV": null, "below_conduction_band_eV": null}], "formation_energy_with_fermi_level_at_valence_band_top_eV": {"+1": -2.29, "0": null, "-1": 5.35}, "formation_energy_with_fermi_level_in_mid_gap_eV": -0.38, "growth_for_these_energies": {"favours_the_defect": "most", "chemical_potentials_from_elements_at_0_K_eV": {"Al": -0.07, "Mg": -1.25}, "in_equilibrium_with": ["the phases into which the crystal would decompose, in its place", "elemental Zn", "solid MgS from the Materials Project", "solid ZnSe from the Materials Project", "solid MgAl₂S₄ from the Materials Project", "solid ZnAl₂Se₄ from the Materials Project"]}, "unpaired_electrons": {"+1": 0, "0": 1}}, "ground_state": {"method": "r²SCAN", "program": "our DFT code", "energy_above_hull_meV_per_atom": 36, "magnetic_order": "none"}, "notes_on_the_results": {"notes": ["Aligned by the mean electrostatic potential, HSE06's valence-band top lies 0.40 eV below r²SCAN's, and its conduction-band bottom 0.04 eV above r²SCAN's, whose gap is 3.37 eV with the supercell's settings. Unless it is said below, a deep level stays put while those edges move, so its depth changes by that edge's shift.", "It isn't known whether the defect can turn negative.", "At a charge of +1, it has 3 S at 2.30 Å and 1 Se at 2.41 Å, where Mg had 3 S at 2.45 Å and 1 Se at 2.57 Å. At a charge of 0 the defect has the localised electron. 39% of its orbital is on one Zn, with 11% on one Se, 21% in all on two S and 6% on another Zn, up to 4.5 Å away. The first Zn's 2 bonds to S, of 2.33 to 2.42 Å, lengthen by 0.04 Å, and its 2 bonds to Se, of 2.44 to 2.46 Å, lengthen by between 0.02 and 0.79 Å. The Zn moves 0.95 Å relative to those neighbours.", "At a charge of −1 it or the atoms near it can rearrange, but the best such structure that was found misses being stable by 0.15 eV where it comes nearest: it has 3 S at 2.41 to 2.53 Å and 1 Mg at 2.77 Å, where Mg had 3 S at 2.45 Å and 1 Se at 2.57 Å (of which 1 Se is now 3.82 Å away), and lies 1.4 Å off the site.", "These energies put the crystal 36 meV per atom above its competing phases of other formulas, so it is taken as level with them, which narrows the chemical potentials' range or fixes them.", "These further numbers aren't settled. The distortion that traps the electron costs 1.58 eV, so that its light would peak at 2.10 eV.", "At a charge of 0 the electron is loosely trapped. In our tests such ones came out up to 1.1 eV deeper than in HSE06, so that charge's energy and levels aren't settled.", "These numbers aren't settled, and are only for information. With the Fermi level at the valence-band top, the formation energy came out at 1.40 eV at a charge of 0. A localised carrier's energy is from an orbital of the distorted cell without it, and moves with its band edge from r²SCAN to HSE06. Counted from the valence-band top, the runs put the level (+1/0) at 3.68 eV.", "With the Fermi level less than 2.29 eV above the valence-band top its energy is below zero, so it would form until it had pushed the Fermi level back.", "Only the nearest neighbours are listed, so longer bonds may be left out. HSE06 often makes so wide a gap too narrow, by a few tenths of an eV or, in the widest, by over 2 eV, so levels may lie further from one edge or both than is given, and one just inside the true gap may be missed. The edges' error also passes into the formation energies of charged states, and of those with a shallow or localised carrier."]}, "run_times": {"this_property": ["Our DFT code, r²SCAN single point (12 atoms, 36 k-points): 14 s on 4 vCPUs (Intel Xeon Platinum 8259CL).", "Our DFT code, HSE06 single point (12 atoms, 3×3×3 k-mesh): 29 s on 16 vCPUs (AMD EPYC).", "Our DFT code, r²SCAN single point with band energies (12 atoms, 105 k-points, bands at 4 k-points): 11 s on 4 vCPUs (Intel Xeon 6975P-C).", "Our DFT code, r²SCAN DFPT Γ-point phonons, permittivity and Born charges with their ground state (12 atoms, 36 k-points, further k-points of its own for the field's response): 39 s on 16 vCPUs (AMD EPYC).", "pydefect, finite-size charge corrections, 18 runs: 2 to 3 s each on 4 vCPUs (AMD EPYC), summing to 43 s.", "Its runs, timed or not, include those on the perfect crystal, and any on an element, but not those behind its hull of competing phases."]}}